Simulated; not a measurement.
{"formula": "SiAs4Te7", "space_group": "P-3m1", "property": "relaxed structure and formation energy", "method": {"name": "r²SCAN+rVV10", "program": "dft", "known_error": "On layered crystals in our tests, it missed measured formation enthalpies by 0.08 eV per atom and volumes by 1.9% on average. Its competing phases and elements may have used one too. Put on one zero, their energies agreed within 0.13 meV per atom in nine of ten, but about one magnetic run in fifty ended in another state."}, "notes": ["The values with spin–orbit coupling rest on a further run, with no atom moved. All the others leave it out. The states at the Fermi level that it has with the coupling are averaged over about 0.1 eV.", "The hull is built from a list of measured and predicted phases of these elements, in the same method. Most of those were relaxed by a learned potential and then loosely by DFT, which in a few left the potential's cell as it was.", "A label such as As1 counts that element's sites, in the structure's order.", "The formation energy is relative to diamond Si, grey As and trigonal Te.", "Our list of phases has no other structure of this formula, so none was compared.", "With spin–orbit coupling a gap in r²SCAN+rVV10 is usually too narrow, so it needn't be nearer the real one than the gap without."], "caution": "Some of these results are doubtful; see the notes after them.", "values": {"formation_energy_eV_per_atom": 0.044, "energy_above_hull_meV_per_atom": 73, "cohesive_energy_eV_per_atom": 2.84, "band_gap_eV": 0.17, "gap_is_direct": false, "least_direct_gap_eV": 0.21, "density_g_per_cm3": 6.17, "volume_Å3_per_atom": 27.38, "magnetic_order": "none", "formation_energy_with_spin_orbit_eV_per_atom": 0.048, "band_gap_with_spin_orbit_eV": 0.0, "states_at_fermi_level_with_spin_orbit_per_eV_per_atom": 0.02, "dimensions_of_bonding": 2, "is_polar": false, "nearest_neighbours_Å": {"As–Te": 2.82, "Si–Te": 2.86}, "neighbours": {"Si": "6 Te at 2.86 Å [SiTe₆ octahedron]", "As1 and As2": "6 Te at 2.82 to 3.01 Å", "Te1": "6 As at 2.98 Å", "Te2 and Te3": "3 As at 2.82 to 2.83 Å", "Te4": "3 Si at 2.86 Å and 3 As at 3.01 Å"}, "lowest_mixture_of_other_formulas": [{"formula": "As2Te3", "space_group": "C2/m", "share_of_atoms": 0.417, "formation_energy_eV_per_atom": -0.007, "structure_is_from": "the Materials Project"}, {"formula": "Te", "share_of_atoms": 0.333}, {"formula": "SiAs2", "space_group": "Pbam", "share_of_atoms": 0.25, "formation_energy_eV_per_atom": -0.104, "structure_is_from": "the Materials Project"}], "energy_above_that_mixture_meV_per_atom": 73}, "structure": {"cell": {"a": 4.054, "c": 23.081}, "sites": [["Si", "1a", 0, 0, 0], ["As", "2d", "1/3", "2/3", 0.1527], ["As", "2d", "1/3", "2/3", 0.4203], ["Te", "1b", 0, 0, 0.5], ["Te", "2c", 0, 0, 0.2212], ["Te", "2d", "1/3", "2/3", 0.6486], ["Te", "2d", "1/3", "2/3", 0.9291]], "relaxed_in": "r²SCAN+rVV10", "before_relaxation": {"source": "a calculated one from the Alexandria database", "space_group": "P-3m1", "cell": {"a": 4.101, "c": 23.279}, "sites": [["Si", "1a", 0, 0, 0], ["As", "2d", "1/3", "2/3", 0.1526], ["As", "2d", "1/3", "2/3", 0.4205], ["Te", "1b", 0, 0, 0.5], ["Te", "2c", 0, 0, 0.2209], ["Te", "2d", "1/3", "2/3", 0.648], ["Te", "2d", "1/3", "2/3", 0.9291]]}}, "notes_on_the_results": {"notes": ["DFT reaches this structure both by itself and after a learned potential has taken the relaxation's first steps. Its relaxation looked for no distortion of lower symmetry, except any that an order of spins or orbitals brings. A separate calculation of its harmonic phonons, in the same method, gave an imaginary mode. That may mean that the crystal would distort at 0 K. These values are for the structure as given.", "With a gap as narrow as this crystal's, r²SCAN+rVV10 can put the wrong valley lowest, as it does in Ge.", "Through its 6 As, Te1 shares edges with 12 Te, and corners with 6 Te (Te–As–Te 176°). Through their 3 As, Te2 to Te4 each share edges with 3 Te, and corners with 9 Te (Te–As–Te 85 to 176°). That count leaves out Si.", "The strongest bonds, judged by their lengths, form layers, and the shortest contact between those is Te–Te at 3.81 Å.", "The relaxed crystal is itself among the listed phases, one built by analogy.", "No moments survive from a start with parallel spins.", "The band gap is indirect, from a point near k = (0, 0.13, 0.33) to a point near k = (0.07, 0, 0.31). At their nearest, the two edges' k-points lie 0.15 Å⁻¹ apart. The least direct gap lies at a point near k = (0.05, 0.07, 0.13). Here k is in the reciprocal axes of the conventional cell.", "With spin–orbit coupling any gap is at most 0.02 eV.", "In r²SCAN+rVV10, a gap as narrow as this crystal's is often half the real one, or less."]}, "run_times": {"relaxation_and_ground_state": ["The learned potential PET-MAD, first guess at the structure, which DFT may not use (12 atoms): 18 s on 4 vCPUs (AMD EPYC).", "r²SCAN+rVV10 single point, 5 runs (12 atoms, 36 k-points): from 5 s to 16 s (spin-polarised) on 4 vCPUs (AMD EPYC), summing to 57 s.", "r²SCAN+rVV10 relaxation, 2 runs (12 atoms): 12 s (144 k-points, 5 steps) and 14 s (98 k-points, 6 steps) on 16 vCPUs (AMD EPYC).", "r²SCAN+rVV10 relaxation, 2 runs (12 atoms, 36 k-points): 11 s (3 steps) and 18 s (5 steps) on 4 vCPUs (AMD EPYC).", "r²SCAN+rVV10 single point with band energies, 5 runs (12 atoms, 144 k-points): from 10 s (bands at 51 k-points) to 15 s (bands at 102 k-points) on 16 vCPUs (AMD EPYC), summing to 61 s.", "r²SCAN+rVV10 single point with band energies (12 atoms, 144 k-points, bands at 10 k-points): 8 s on 4 vCPUs (AMD EPYC).", "r²SCAN+rVV10+SOC single point with band energies (12 atoms, 36 k-points, bands at 11 k-points): 19 s on 16 vCPUs (AMD EPYC).", "r²SCAN+rVV10+SOC single point with density of states (12 atoms, 98 k-points, 784-point k-mesh for the density of states): 3.9 min on 16 vCPUs (AMD EPYC).", "Together these used 98 vCPU-minutes."]}}